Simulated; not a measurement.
{"formula": "BaCdAsF", "space_group": "P4/nmm", "property": "spin–orbit splittings at the band edges", "method": {"name": "r²SCAN with spin–orbit coupling", "program": "dft", "known_error": "In our tests on 11 semiconductors with no atom heavier than tellurium, r²SCAN's split-off energies were typically 5% under the measured ones (in Carrier and Wei, arXiv:cond-mat/0403409), while its gaps are usually too narrow, and its spin splittings have had only one test against measurement (Sakano et al., arXiv:1205.3005)."}, "notes": ["The bands, and so the gap, were made self-consistent with spin–orbit coupling, with no atom moved.", "The crystal has an inversion, which with time reversal keeps every level twofold, so no band's spins are split.", "The remaining notes are on the crystal's structure and ground state.", "The gap in r²SCAN is typically 20 to 30% too narrow, by our tests."], "structure": {"origin_choice": 2, "cell": {"a": 4.426, "c": 9.58}, "sites": [["Ba", "2c", 0.25, 0.25, 0.3467], ["Cd", "2a", 0.75, 0.25, 0], ["As", "2c", 0.25, 0.25, 0.8237], ["F", "2b", 0.75, 0.25, 0.5]], "relaxed_in": "r²SCAN", "starting_structure": "a calculated one from the Materials Project"}, "values": {"r²SCAN_gap_without_the_coupling_eV": 1.31, "r²SCAN_gap_with_the_coupling_eV": 1.22, "valence_top_at": "Γ", "conduction_bottom_at": "Γ", "valence_spin_splitting_meV": 0, "valence_spin_splitting_coefficient_α_eV_Å": 0, "conduction_spin_splitting_meV": 0, "conduction_spin_splitting_coefficient_α_eV_Å": 0}, "ground_state": {"method": "r²SCAN", "program": "dft", "energy_above_hull_meV_per_atom": 0, "magnetic_order": "none"}, "notes_on_the_results": {"notes": ["Without the coupling, neither edge is a threefold level that lies clear of the other bands, so no split-off energy is given."]}, "run_times": {"this_property": ["r²SCAN+SOC single point with band energies (8 atoms, 75 k-points, with a search for the band edges over many further k-points): 8 s on 16 vCPUs (AMD EPYC)."]}}